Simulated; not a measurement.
{"formula": "ScPSe2S2", "space_group": "P-1", "property": "Seebeck coefficient against doping and temperature", "of": {"carriers": "holes"}, "method": {"name": "Boltzmann equation at a constant relaxation time, on r²SCAN's bands with spin–orbit coupling and without rVV10", "program": "The DFT code and BoltzTraP2 26.3.1", "known_error": "In our only tests with gaps over 1 eV in r²SCAN, on three oxides and TiCoSb, whose gaps reach 2.2 eV, it fell short of all 14 measured coefficients, typically by a third."}, "notes": ["BoltzTraP2 interpolated the bands from 271 k-points that symmetry leaves distinct, and misses further points near the edges by about 1 meV.", "Each mass is that of one parabolic band with as many holes and the same conductivity or Seebeck coefficient.", "The values without an axis are for grains of all orientations side by side. In so low a symmetry the axes are the conductivity's principal ones, which are found anew at each doping and temperature.", "While one sign of carrier conducts, the coefficient depends on how the relaxation time changes with energy, and not on its length. The second set of values has scattering in proportion to the density of states, which in doped crystals missed measurements by more, nearly always falling short, and sometimes had the wrong sign.", "The highest power factor is sought among the dopings of 10¹⁷ to 10²¹ per cm³ that give the coefficient the carriers' own sign, and leave the Fermi level within 0.5 eV of the gap.", "Doping only moves the Fermi level in the static crystal's bands, which is crude at 10²¹ per cm³. Phonon drag and polarons are left out, and whether the crystal can be so doped or so heated isn't calculated.", "The remaining notes are on the crystal's structure and ground state.", "The gap in r²SCAN+rVV10 is typically 20 to 30% too narrow, by our tests."], "caution": "Some of these results are doubtful; see the notes after them.", "values": {"net_doping_per_cm3": [1e+18, 1e+19, 1e+20, 1e+21], "seebeck_coefficient_microvolt_per_K": {"300 K": [649, 451, 257, 96], "600 K": [733, 535, 338, 148], "900 K": [772, 576, 378, 183]}, "seebeck_coefficient_with_scattering_by_density_of_states_microvolt_per_K": {"300 K": [588, 390, 195, 29], "600 K": [679, 481, 284, 107], "900 K": [728, 538, 340, 154]}, "seebeck_coefficient_by_axis_microvolt_per_K": {"best conducting": {"300 K": [645, 447, 254, 97], "600 K": [731, 533, 336, 146], "900 K": [766, 569, 371, 175]}, "second": {"300 K": [652, 454, 260, 88], "600 K": [729, 531, 333, 140], "900 K": [774, 576, 378, 186]}, "third": {"300 K": [662, 463, 267, 106], "600 K": [749, 551, 354, 170], "900 K": [796, 606, 408, 217]}}, "conductivity_over_relaxation_time_1e18_per_ohm_m_s": {"300 K": [0.013, 0.13, 1.2, 9.4], "600 K": [0.0085, 0.085, 0.83, 6.9], "900 K": [0.0064, 0.063, 0.63, 5.5]}, "conductivity_over_relaxation_time_by_axis_1e18_per_ohm_m_s": {"best conducting": {"300 K": [0.025, 0.25, 2.5, 18], "600 K": [0.017, 0.17, 1.6, 14], "900 K": [0.012, 0.12, 1.2, 11]}, "second": {"300 K": [0.008, 0.08, 0.8, 6.4], "600 K": [0.0054, 0.054, 0.53, 4.3], "900 K": [0.004, 0.04, 0.39, 3.4]}, "third": {"300 K": [0.0044, 0.044, 0.44, 3.5], "600 K": [0.0033, 0.033, 0.32, 2.8], "900 K": [0.0027, 0.027, 0.27, 2.5]}}, "undoped_seebeck_coefficient_microvolt_per_K": {"900 K": -499}, "undoped_seebeck_coefficient_with_scattering_by_density_of_states_microvolt_per_K": {"900 K": -805}, "undoped_seebeck_coefficient_by_axis_microvolt_per_K": {"best conducting": {"900 K": -642}, "second": {"900 K": -515}, "third": {"900 K": 305}}, "undoped_conductivity_over_relaxation_time_1e18_per_ohm_m_s": {"900 K": 0.00048}, "undoped_conductivity_over_relaxation_time_by_axis_1e18_per_ohm_m_s": {"best conducting": {"900 K": 0.00072}, "second": {"900 K": 0.00059}, "third": {"900 K": 0.00014}}, "undoped_carriers_of_each_sign_per_cm3": {"900 K": 1.8e+16}, "fermi_level_below_the_valence_band_top_eV": {"300 K": [-0.13, -0.07, -0.01, 0.08], "600 K": [-0.33, -0.21, -0.09, 0.05], "900 K": [-0.55, -0.37, -0.19, 0.0]}, "conductivity_mass_in_electron_masses": {"300 K": [2.2, 2.2, 2.3, 3.0], "600 K": [3.3, 3.3, 3.4, 4.1], "900 K": [4.4, 4.4, 4.5, 5.1]}, "seebeck_mass_in_electron_masses": {"300 K": [3.3, 3.3, 3.3, 3.4], "600 K": [3.2, 3.2, 3.2, 3.0], "900 K": [2.9, 2.9, 2.9, 2.8]}, "highest_power_factor_over_relaxation_time_1e10_W_per_m_K2_s": {"300 K": 11, "600 K": 16, "900 K": 19}, "doping_at_that_power_factor_per_cm3": {"300 K": 4e+20, "600 K": 6e+20, "900 K": 9e+20}, "seebeck_coefficient_at_that_power_factor_microvolt_per_K": {"300 K": 156, "600 K": 185, "900 K": 190}, "gap_of_these_bands_eV": 1.62}, "structure": {"cell": {"a": 6.437, "b": 6.606, "c": 6.938, "alpha": 84.02, "beta": 88.75, "gamma": 78.58}, "sites": [["Sc", "2i", 0.2077, 0.1918, 0.0655], ["P", "2i", 0.3136, 0.7714, 0.8152], ["Se", "2i", 0.0689, 0.0559, 0.7385], ["Se", "2i", 0.4102, 0.2715, 0.3719], ["S", "2i", 0.1261, 0.5531, 0.8098], ["S", "2i", 0.4148, 0.7874, 0.0916]], "relaxed_in": "r²SCAN+rVV10", "starting_structure": "a calculated one from the Open Quantum Materials Database"}, "ground_state": {"method": "r²SCAN+rVV10", "program": "dft", "energy_above_hull_meV_per_atom": 5, "magnetic_order": "none"}, "notes_on_the_results": {"notes": ["The bands have a gap of 1.62 eV, against a gap of 1.62 eV without spin–orbit coupling.", "Within 0.3 eV of their top, the valence bands have maxima at the zone-boundary point k = (0.5, 0, 0) (one valley), at a point near k = (0.07, −0.32, 0.28) (2 valleys, 0.09 eV lower), at the zone-boundary point k = (0.5, 0, 0) (one valley, 0.23 eV lower) and at a point near k = (0.17, 0.52, −0.08) (2 valleys, 0.27 eV lower). Here k is in the reciprocal axes of the conventional cell. Valleys with a barrier of under 15 meV between them count as one.", "The undoped values hang on the gap, and the coefficient above all on the assumption that electrons and holes have the same relaxation time. At 900 K they hold only for a perfect crystal, since a real one's defects can outnumber so few carriers. At 900 K the coefficient can be tens of μV/K off, since the sums count no state over 18 kT from the Fermi level. At 300 and 600 K the gap is too wide for the sums to give them."]}, "run_times": {"this_property": ["r²SCAN single point (12 atoms, 36 k-points): 7 s on 4 vCPUs (AMD EPYC).", "r²SCAN single point (12 atoms, 144 k-points): 8 s on 16 vCPUs (AMD EPYC).", "r²SCAN single point with band energies (12 atoms, 36 k-points, bands at 146 k-points): 8 s on 16 vCPUs (AMD EPYC).", "r²SCAN single point with band energies (12 atoms, 36 k-points, bands at 29 k-points): 14 s on 4 vCPUs (AMD EPYC).", "r²SCAN+SOC single point with band energies, 2 runs (12 atoms, 36 k-points): 45 s (bands at 74 k-points) and 91 s (bands at 237 k-points) on 16 vCPUs (Intel Xeon).", "BoltzTraP2, band interpolation and Boltzmann transport (12 atoms, 11 bands, 271 irreducible k-points): 4 s on 4 vCPUs (AMD EPYC).", "BoltzTraP2, band interpolation and search for valleys (12 atoms, 11 bands, 271 irreducible k-points): 2 s on 4 vCPUs (AMD EPYC).", "Together these used 42 vCPU-minutes."]}}